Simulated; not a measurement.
{"formula": "C8H8O3S", "space_group": "P2_1/c", "property": "relaxed structure and formation energy", "method": {"name": "r²SCAN+rVV10", "program": "dft", "known_error": "On molecular and organic crystals with hydrogen in our tests, none with a Hubbard U, it put 14 formation energies 0.1 eV per atom below their measured enthalpies, and made volumes 5% too small, on average. Its competing phases and elements may have used any of our builds. Put on one zero, their energies agreed within 0.13 meV per atom in nine of ten, but about one magnetic run in fifty ended in another state."}, "notes": ["The hull is built from a list of measured and predicted phases of these elements, in the same method. Most of those were relaxed by a learned potential and then loosely by DFT, which in a few left the potential's cell as it was.", "The formation energy leaves out zero-point energy, which matters with so much hydrogen.", "The cohesive energy is relative to free atoms, and not to free molecules.", "An organic compound can lie far above the hull and still keep, since its bonds change only over high barriers.", "The groups are judged by their atoms' distances, and leave out bonds to metals.", "A label such as C1 counts that element's sites, in the structure's order.", "The formation energy is relative to graphite, H₂ molecules, O₂ molecules and orthorhombic S₈.", "Our list of phases has no other structure of this formula, so none was compared.", "In a crystal of molecules, the gap in r²SCAN+rVV10 was typically 35 to 45% narrower than by G₀W₀ in our tests."], "values": {"formation_energy_eV_per_atom": -0.275, "energy_above_hull_meV_per_atom": 238, "cohesive_energy_eV_per_atom": 4.87, "band_gap_eV": 3.05, "gap_is_direct": false, "least_direct_gap_eV": 3.09, "density_g_per_cm3": 1.6, "volume_Å3_per_atom": 9.55, "magnetic_order": "none", "covalent_groups_of_non_metals_per_formula_unit": {"C8H8O3S": 1}, "dimensions_of_bonding": 0, "is_polar": false, "nearest_neighbours_Å": {"C–H": 1.08, "C–O": 1.22, "C–C": 1.38, "O–S": 1.45}, "neighbours": {"C1, C3, C5 and C7": "1 H at 1.08 Å and 2 C at 1.38 to 1.40 Å (C–C–C 119 to 120°)", "C2": "3 C (1 at 1.39, 1 at 1.40 and 1 at 1.47 Å)", "C4": "2 C at 1.39 and 1.40 Å (122° apart) and 1 S at 1.77 Å", "C6": "1 H at 1.11 Å, 1 O at 1.22 Å and 1 C at 1.47 Å (O–C–C 124°)", "C8": "3 H at 1.09 Å and 1 S at 1.76 Å", "H1, H2, H3, H4, H5, H6, H7 and H8": "1 C at 1.08 to 1.11 Å", "O1 and O3": "1 S at 1.45 Å", "O2": "1 C at 1.22 Å", "S": "2 O at 1.45 Å (118° apart) and 2 C at 1.76 and 1.77 Å"}, "lowest_mixture_of_other_formulas": [{"formula": "H2O", "space_group": "R-3", "share_of_atoms": 0.45, "formation_energy_eV_per_atom": -1.067, "structure_is_from": "the Materials Project"}, {"formula": "C", "share_of_atoms": 0.375}, {"formula": "CH4", "space_group": "I-43m", "share_of_atoms": 0.125, "formation_energy_eV_per_atom": -0.258, "structure_is_from": "the Materials Project"}, {"formula": "S", "share_of_atoms": 0.05}], "energy_above_that_mixture_meV_per_atom": 238}, "structure": {"cell": {"a": 6.041, "b": 7.674, "c": 16.482, "beta": 89.13}, "sites": [["C", "4e", 0.0862, 0.2265, 0.3971], ["C", "4e", 0.0978, 0.1918, 0.0379], ["C", "4e", 0.1144, 0.7416, 0.9491], ["C", "4e", 0.1253, 0.659, 0.0886], ["C", "4e", 0.1979, 0.1981, 0.9608], ["C", "4e", 0.2134, 0.1131, 0.1067], ["C", "4e", 0.2279, 0.6664, 0.0127], ["C", "4e", 0.3553, 0.7375, 0.2299], ["H", "4e", 0.1154, 0.1063, 0.164], ["H", "4e", 0.1608, 0.2188, 0.337], ["H", "4e", 0.1915, 0.7475, 0.8894], ["H", "4e", 0.2097, 0.6912, 0.7514], ["H", "4e", 0.3606, 0.1411, 0.9521], ["H", "4e", 0.3921, 0.6138, 0.003], ["H", "4e", 0.4444, 0.6809, 0.2806], ["H", "4e", 0.4617, 0.6774, 0.6935], ["O", "4e", 0.1141, 0.0423, 0.7173], ["O", "4e", 0.4023, 0.0584, 0.1031], ["O", "4e", 0.4637, 0.0244, 0.6359], ["S", "4e", 0.2699, 0.5612, 0.1697]], "relaxed_in": "r²SCAN+rVV10", "before_relaxation": {"source": "a measured one from the Crystallography Open Database", "space_group": "P2_1/c", "cell": {"a": 6.128, "b": 8.04, "c": 16.734, "beta": 90.07}, "sites": [["C", "4e", 0.0839, 0.2272, 0.3968], ["C", "4e", 0.0929, 0.1941, 0.0348], ["C", "4e", 0.1115, 0.7356, 0.9537], ["C", "4e", 0.1206, 0.6571, 0.0906], ["C", "4e", 0.1897, 0.1971, 0.9599], ["C", "4e", 0.2049, 0.1147, 0.1034], ["C", "4e", 0.22, 0.6612, 0.0164], ["C", "4e", 0.3533, 0.7302, 0.2291], ["H", "4e", 0.1315, 0.1119, 0.152], ["H", "4e", 0.1484, 0.2232, 0.3466], ["H", "4e", 0.1757, 0.7387, 0.9034], ["H", "4e", 0.2314, 0.7041, 0.7465], ["H", "4e", 0.3256, 0.1482, 0.9523], ["H", "4e", 0.3575, 0.6146, 0.009], ["H", "4e", 0.4308, 0.6889, 0.2749], ["H", "4e", 0.4492, 0.7022, 0.6975], ["O", "4e", 0.1031, 0.0283, 0.7186], ["O", "4e", 0.3837, 0.0537, 0.1008], ["O", "4e", 0.4429, 0.0269, 0.6396], ["S", "4e", 0.2589, 0.562, 0.1715]]}}, "measured": ["Measured at an unlisted temperature: a = 6.128 Å, b = 8.040 Å, c = 16.734 Å and β = 90.07° (Qian and Cui, Acta Crystallographica E, 2009; COD 2224489). The relaxed volume is 7.3% smaller. In the measured cell, the relaxed fractional coordinates put every atom but H within 0.15 Å of its measured place, and every H within 0.27 Å. A measured place of H is often rough, above all where it was found with X-rays, which hardly see H and put it too near the atom that it is bonded to."], "notes_on_the_results": {"notes": ["DFT reaches this structure both by itself and after a learned potential has taken the relaxation's first steps. No distortion of lower symmetry was looked for, except any that an order of spins or orbitals brings, so the crystal may be unstable against one.", "Its volume ends 7% smaller than in the measured structure from which it began. The calculation leaves out thermal and zero-point expansion.", "The strongest bonds, judged by their lengths, form separate C₈H₈O₃S groups, and the shortest contact between those is H–H at 2.18 Å. Between atoms other than H it is C–O at 3.08 Å.", "No moments survive from a start with parallel spins.", "The band gap is indirect, from Γ to a point near k = (0.5, 0.21, 0). The least direct gap lies at the zone-boundary point k = (0.5, 0, 0). Here k is in the reciprocal axes of the conventional cell."]}, "run_times": {"relaxation_and_ground_state": ["The learned potential PET-MAD, first guess at the structure, which DFT may not use (80 atoms): 32 s on 4 vCPUs (AMD EPYC).", "r²SCAN+rVV10 single point, 2 runs (80 atoms, 12 k-points, spin-polarised): 12 to 15 s each on 16 vCPUs (AMD EPYC).", "r²SCAN+rVV10 relaxation, 3 runs (80 atoms): from 23 s (60 k-points, 2 steps) to 28 s (12 k-points, 14 steps) on 16 vCPUs (AMD EPYC), summing to 75 s.", "r²SCAN+rVV10 single point with band energies, 3 runs (80 atoms, 12 k-points): from 20 s (bands at 34 k-points) to 29 s (bands at 57 k-points) on 16 vCPUs (AMD EPYC), summing to 71 s.", "Together these used 48 vCPU-minutes."]}}